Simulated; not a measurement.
{"formula": "WPd6Cu5", "space_group": "Cmmm", "property": "optical response and colour of a metal", "method": {"name": "r²SCAN", "program": "dft", "known_error": "In our tests on 21 metals, its reflectance near 633 nm missed the measured one by 4 percentage points in the median, but by 19 to 28 in copper, TiN and AuAl₂, and in an earlier test by 38 in VN."}, "notes": ["The spectrum is that of independent particles, without local fields or spin–orbit coupling. The free electrons' damping isn't calculated, but taken as 0.1 eV. The transitions between bands are smeared by 0.1 eV, and their lifetimes, which would smooth peaks and dips, are left out.", "A reflectance is a flat surface's at normal incidence, and the colour is that of its mirror reflection in daylight. They and ε are means over polarisations. The film is free-standing and has that mean ε, and the sunlight is AM1.5G. The sphere is far smaller than the wavelength, and a value for a range is a mean over photon energy.", "r²SCAN puts the filled d bands of Cu too high, so any transitions from them begin too low, in a true metal by some tenths of an eV.", "The lowest plasmon is taken as the first energy at which ε₁ rises through zero with an ε₂ under 2, or under 5 if that zero is sharp."], "values": {"unscreened_plasma_energy_of_free_electrons_eV": 3.63, "least_unscreened_plasma_energy_over_polarisations_eV": 2.65, "polarisation_of_plasmon_and_onset": "along a", "lowest_plasmon_eV": null, "interband_onset_eV": null, "reflectance_percent": {"450 nm": 63, "550 nm": 67, "633 nm": 68, "650 nm": 67}, "permittivity_at_633_nm": {"ε1": -9.4, "ε2": 39}, "interband_ε2": {"0.5 eV": 47, "0.75 eV": 41, "1 eV": 47, "1.25 eV": 56, "1.5 eV": 46, "2 eV": 37, "3 eV": 15, "5 eV": 5.9}, "plasmonic_quality_−ε1/ε2_at_633_nm": 0.24, "colour_CIELAB": {"L*": 86, "a*": 0, "b*": 3, "C*": 3}, "sunlight_absorbed_by_an_opaque_piece_percent": 34, "daylight_through_a_10_nm_film_percent": 14, "width_of_hyperbolic_range_eV": 0.0, "absorption_of_a_small_sphere_in_water_um2_per_um3": {"400 to 700 nm": 11, "700 to 1350 nm": 2.9}, "mean_interband_ε2_from_800_to_2500_nm": 48}, "structure": {"cell": {"a": 3.93, "b": 11.766, "c": 7.05}, "sites": [["W", "2a", 0, 0, 0], ["Pd", "4l", 0, 0.5, 0.2489], ["Pd", "8n", 0, 0.1662, 0.2496], ["Cu", "2d", 0, 0, 0.5], ["Cu", "4i", 0, 0.3343, 0], ["Cu", "4j", 0, 0.3342, 0.5]], "relaxed_in": "r²SCAN", "starting_structure": "a calculated one from the Alexandria database"}, "ground_state": {"method": "r²SCAN", "program": "dft", "energy_above_hull_meV_per_atom": 38, "magnetic_order": "none"}, "notes_on_the_results": {"notes": ["The free electrons' plasma energy is 3.63 eV (4.1 along a, 2.6 along b and 4.0 along c). The plasmon is given for light polarised along a, where the crystal conducts best. That polarisation's ε₁ first rises through zero at 0.67 eV, but with an ε₂ of 34 that is too damped to count as a plasmon. That polarisation has no plasmon up to 24 eV.", "Up to 8 eV, the mean ε₂ of the transitions between bands has a local peak of 56 at 1.3 eV. For light polarised along a, the ε₂ of the transitions between bands is already over 1 at 0.3 eV, the lowest energy that is looked at, so no onset is given.", "At 633 nm, depending on the polarisation, it reflects 69% along a, 66% along b and 69% along c, a contrast of 3 points.", "The absorption of a small sphere of it in water has no strong, clear peak between 0.5 and 5 eV, but rises to 89 μm² per μm³ by 5 eV. The sphere's plasmon needs ε₁ near −3.5 and a small ε₂.", "From 0.34 eV to 0.79 eV, ε₁ is negative for one polarisation and positive for another, and that is the widest of several such stretches. But to count as hyperbolic it has to be larger in size than ε₂ in both, and no such range is 0.05 eV wide. Within that stretch it comes nearest at 0.51 eV, where ε is −31 + 48i along a, 31 + 50i along b and −36 + 71i along c."]}, "run_times": {"this_property": ["r²SCAN single point with independent-particle optics (12 atoms, 400 k-points, 197 bands, k·p interpolation between the k-points): 7.0 min on 4 vCPUs (Intel Xeon)."]}}